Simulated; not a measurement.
{"formula": "InPS4", "space_group": "P2_1/c", "property": "one free layer's structure and bands, and the energy to peel it off the crystal", "method": {"name": "r²SCAN+rVV10, with HSE06 for the gap that is marked so", "program": "dft", "known_error": "In our tests its exfoliation energies lay within the wide scatter of measurements for three crystals and 35% under the one measurement for a fourth, the gaps of 11 monolayers were on average a fifth narrower than tunnelling spectra give on a substrate (which itself narrows them), and the ionisation energies of three dichalcogenides were within 0.15 eV of the usual values on a substrate, so that with the narrow gaps their affinities came out 0.4 to 0.6 eV too large, while wide-gap BN's ionisation energy was 1.5 eV too small. Those tests were all without HSE06."}, "notes": ["Energies are for each Å² that the layer has in the crystal.", "The layer's values leave out spin–orbit coupling.", "The layer was relaxed with about 14 Å of vacuum between its images, keeping its symmetry, and wasn't tested for distortions or unstable vibrations. Its cell is converged to about 0.3% by its stress, with any steps made between relaxations in fixed cells.", "The space group and the ground state are the bulk crystal's, as are the sizes of the errors in the later notes, though their warnings about the method hold for the layer too.", "The remaining notes are on the crystal's structure and ground state.", "The gap in r²SCAN+rVV10 is typically 20 to 30% too narrow, by our tests."], "caution": "Some of these results are doubtful; see the notes after them.", "structure": {"free_layer": {"layer_group_in_its_standard_setting": "p2_1/b11", "cell": {"a": 7.929, "b": 11.726, "gamma": 90.0}, "columns": ["element", "x", "y", "height_Å"], "atoms": [["In", 0.5402, 0.2888, -0.286], ["In", 0.9598, 0.7888, -0.286], ["In", 0.0402, 0.2112, 0.286], ["In", 0.4598, 0.7112, 0.286], ["P", 0.7442, 0.0634, -1.074], ["P", 0.7558, 0.5634, -1.074], ["P", 0.2442, 0.4366, 1.074], ["P", 0.2558, 0.9366, 1.074], ["S", 0.535, 0.1293, -1.974], ["S", 0.965, 0.6293, -1.974], ["S", 0.5297, 0.6139, -1.877], ["S", 0.9703, 0.1139, -1.877], ["S", 0.7142, 0.892, -1.337], ["S", 0.7858, 0.392, -1.337], ["S", 0.2449, 0.3735, -0.887], ["S", 0.2551, 0.8735, -0.887], ["S", 0.7449, 0.1265, 0.887], ["S", 0.7551, 0.6265, 0.887], ["S", 0.2142, 0.608, 1.337], ["S", 0.2858, 0.108, 1.337], ["S", 0.0297, 0.8861, 1.877], ["S", 0.4703, 0.3861, 1.877], ["S", 0.035, 0.3707, 1.974], ["S", 0.465, 0.8707, 1.974]], "relaxed_in": "r²SCAN+rVV10"}, "bulk_crystal": {"cell": {"a": 8.393, "b": 8.218, "c": 11.914, "beta": 134.8}, "sites": [["In", "4e", 0.1212, 0.0238, 0.3812], ["P", "4e", 0.1554, 0.2574, 0.6495], ["S", "4e", 0.1827, 0.7597, 0.982], ["S", "4e", 0.2351, 0.2146, 0.0224], ["S", "4e", 0.2814, 0.0446, 0.7764], ["S", "4e", 0.3035, 0.034, 0.2848]], "relaxed_in": "r²SCAN+rVV10", "starting_structure": "a guess, made by putting other elements into another crystal's structure, and relaxing or resizing it with learned potentials"}}, "values": {"exfoliation_energy_meV_per_Å2": null, "exfoliation_energy_without_relaxing_the_layer_meV_per_Å2": 17.2, "layer_band_gap_eV": null, "layer_spacing_in_the_crystal_Å": 5.96, "shortest_contact_between_layers_Å": 3.51}, "ground_state": {"method": "r²SCAN+rVV10", "program": "dft", "energy_above_hull_meV_per_atom": 24, "magnetic_order": "none"}, "notes_on_the_results": {"notes": ["As the free layer relaxes it breaks or forms bonds (In–S goes from 3.58 to 2.76 Å), so it's no longer the crystal's layer. So the relaxed layer's figures are unreliable, and none is given as a value. Its structure is given as its runs left it.", "The layer changes its shape when it's freed, with atoms moving by up to 0.6 Å.", "Where the edges lie is less sure than the gap, since other valleys may come close.", "In HSE06, by the DFT code, at the same positions and without spin–orbit coupling, the layer's gap is 2.89 eV, direct or nearly so. The crystal's gap in HSE06 is 2.89 eV.", "The shortest contact between the crystal's layers is In–S, which may be partly a chemical bond, unlike those in the van der Waals crystals of our tests.", "The remaining notes are on the crystal's structure and ground state.", "Another structure of this formula, a measured one (COD 2106498) in space group I-4, lies 23 meV per atom below the crystal."]}, "run_times": {"this_property": ["r²SCAN+rVV10 single point, 12 runs (24 atoms, 30 k-points): 5 to 24 s each on 16 vCPUs, summing to 2.2 min.", "r²SCAN+rVV10 single point, 2 runs (24 atoms, 6 k-points, cell with vacuum): 21 to 27 s each on 4 vCPUs (Intel Xeon).", "r²SCAN+rVV10 relaxation in a fixed cell, 6 runs (24 atoms, 6 k-points, cell with vacuum): from 16 s (7 steps) to 37 s (6 steps) on 16 vCPUs, summing to 2.8 min.", "r²SCAN+rVV10 single point with band energies, 2 runs (24 atoms, 6 k-points, cell with vacuum): 10 s (bands at 6 k-points) and 19 s (bands at 32 k-points) on 16 vCPUs (AMD EPYC).", "HSE06 single point (24 atoms, 4 k-points, cell with vacuum): 36 s on 32 vCPUs (Intel Xeon).", "HSE06 single point with band energies (24 atoms, 3×3×3 k-mesh, bands at 1 k-point): 31 s on 32 vCPUs (Intel Xeon).", "Together these used 2.1 vCPU-hours."]}}